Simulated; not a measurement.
{"formula": "SrMoO4", "space_group": "P2_1/c", "property": "point defect", "of": {"defect": "Ho on Sr's site"}, "method": {"name": "HSE06 supercell at one k-point, with the atoms held where r²SCAN left them after a search in PBEsol, and corrected for its size, with the 4f electrons of Ho held in the core, as many as Ho³⁺ has", "program": "VASP 6.6.1, with our DFT code for the band gap and the permittivities, and pydefect 0.10.1 for the correction", "known_error": "This sort of defect wasn't checked systematically, but donors' levels deeper than 0.1 eV were 0.3 eV from measured ones on average, and anion vacancies' 0.5 eV; any level at which the 4f shell of Ho gains or loses an electron is missing, and so is any charge that needs one."}, "notes": ["Charges from +1 to −3 were calculated, in a supercell of 72 atoms whose images lie 10.3 Å apart. There, at one mean-value k-point, away from Γ, VASP relaxed 21 defect structures with PBEsol, and then, with r²SCAN, the best at each charge that the defect held. A relaxation stops, often at its first step in the second functional, once it is predicted to gain under 4 meV more in the first or 8 meV in the second, and that gain is counted. One that runs out of steps may have up to 50 meV left. The size correction (after Kumagai and Oba) uses a static permittivity of 7.6 to 11.5 by axis.", "The remaining notes are on the crystal's structure and ground state.", "In a wide-gap oxide of Ti, V, Nb, Ta, Mo or W, the gap in r²SCAN is typically 0 to 15% below the measured edge of absorption, by our tests."], "caution": "Some of these results are doubtful; see the notes after them.", "values": {"stable_charges": null, "transition_levels": null}, "structure": {"cell": {"a": 7.088, "b": 7.521, "c": 8.726, "beta": 126.66}, "sites": [["Sr", "4e", 0.1727, 0.1522, 0.2731], ["Mo", "4e", 0.3152, 0.6653, 0.1965], ["O", "4e", 0.1239, 0.6498, 0.6116], ["O", "4e", 0.1845, 0.0025, 0.7486], ["O", "4e", 0.3373, 0.6043, 0.0128], ["O", "4e", 0.392, 0.2188, 0.113]], "relaxed_in": "r²SCAN", "starting_structure": "a guess, made by putting other elements into another crystal's structure, and relaxing or resizing it with learned potentials"}, "ground_state": {"method": "r²SCAN", "program": "our DFT code", "energy_above_hull_meV_per_atom": 53, "magnetic_order": "none"}, "notes_on_the_results": {"notes": ["VASP then ran HSE06 on four of the defect's structures and on the perfect cell, with the atoms held. Those are the states that were stable in r²SCAN or might become so, and the hybrid hasn't tested any other charge. The valence-band top is the perfect cell's highest level, moved by r²SCAN's step from its k-point to the true top, and the gap of 5.7 eV is HSE06's by our DFT code.", "Its levels in HSE06 aren't settled, since not every run finished soundly.", "Counting from the valence-band top, the study from r²SCAN's energies, in the same gap, has (+1/0) at 4.77 eV; (0/−1) at 5.60 eV.", "These further numbers aren't settled. By HSE06's own states, at +1, 0 and −1, (+1/0) lies 1.00 eV below the conduction-band bottom.", "The remaining notes are on the crystal's structure and ground state.", "The crystal lies 53 meV per atom above another structure of this formula, one from the Materials Project in space group I4_1/a."]}, "run_times": {"this_property": ["Our DFT code, r²SCAN single point (24 atoms, 30 k-points): 12 s on 4 vCPUs (AMD EPYC).", "Our DFT code, HSE06 single point with band energies (24 atoms, 20 k-points, bands at 5 k-points): 2.6 min on 16 vCPUs (AMD EPYC).", "Our DFT code, r²SCAN single point with band energies (24 atoms, 48 k-points, bands at 4 k-points): 15 s on 4 vCPUs (AMD EPYC).", "Our DFT code, r²SCAN DFPT Γ-point phonons, permittivity and Born charges with their ground state (24 atoms, 30 k-points, further k-points of its own for the field's response): 71 s on 16 vCPUs (AMD EPYC).", "pydefect, finite-size charge corrections, 26 runs: 2 to 4 s each on 4 vCPUs, summing to 60 s.", "Its runs, timed or not, include those on the perfect crystal, and the semilocal search for the defect's structures."]}}